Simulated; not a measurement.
{"formula": "Zr4CoPt", "space_group": "P4/mcc", "property": "relaxed structure and formation energy", "method": {"name": "r²SCAN", "program": "dft", "known_error": "On magnetic metals in our tests, it missed measured formation enthalpies by 0.08 eV per atom and volumes by 2% on average. Its competing phases and elements may have used any of our builds. Put on one zero, their energies agreed within 0.13 meV per atom in nine of ten, but about one magnetic run in fifty ended in another state."}, "notes": ["A learned potential took the relaxation's first steps, and DFT finished it. No distortion of lower symmetry was looked for, except any that an order of spins or orbitals brings, so the crystal may be unstable against one.", "The values with spin–orbit coupling rest on a further run, with no atom moved and the spins started along c. All the others leave it out.", "The hull is built from a list of measured and predicted phases of these elements, in the same method. Most of those were relaxed by a learned potential and then loosely by DFT, which in a few left the potential's cell as it was.", "In our tests the cohesive energies of 22 transition metals missed by 0.4 eV per atom on average, and a compound carries its elements' errors in proportion.", "The states at the Fermi level are averaged over about 0.1 eV.", "The formation energy is relative to ω-Zr (lower in r²SCAN than its usual form), ferromagnetic fcc Co (lower in r²SCAN than its usual form) and fcc Pt.", "Our list of phases has no other structure of this formula, so none was compared.", "r²SCAN puts the magnetic metals Cr, Fe and Co too low in energy beside many of their compounds, so one that has been made can seem unstable, most of all where that element is among its competing phases. In our tests, the formation energies of CoSb, Co₂P, Zr₂Co, HfCo₂, FeGe, FeSi and Cr₃Si lay about 0.1 to 0.2 eV per atom above measured ones, but those of Pt's alloys with Cr or Fe (CrPt₃, FePt, FePt₃ and Fe₃Pt) lay about as far below."], "caution": "Some of these results are doubtful; see the notes after them.", "values": {"formation_energy_eV_per_atom": -0.494, "energy_above_hull_meV_per_atom": 32, "cohesive_energy_eV_per_atom": 6.02, "band_gap_eV": 0.0, "states_at_fermi_level_per_eV_per_atom": 1.02, "unenhanced_sommerfeld_coefficient_mJ_per_K2_per_mol_of_atoms": 2.4, "density_g_per_cm3": 8.88, "volume_Å3_per_atom": 19.29, "magnetic_order": "antiferromagnetic", "kind_of_order_is_decided_in_this_method": false, "net_moment_μB_per_formula_unit": 0.0, "formation_energy_with_spin_orbit_eV_per_atom": -0.494, "band_gap_with_spin_orbit_eV": 0.0, "states_at_fermi_level_with_spin_orbit_per_eV_per_atom": 1.02, "dimensions_of_bonding": 3, "is_polar": false, "nearest_neighbours_Å": {"Zr–Co": 2.7, "Pt–Pt": 2.75}, "neighbours": {"Zr": "2 Co at 2.70 Å, 2 Pt at 2.86 Å and 11 Zr at 3.06 to 3.59 Å", "Co": "8 Zr at 2.70 Å and 2 Co at 2.75 Å", "Pt": "2 Pt at 2.75 Å and 8 Zr at 2.86 Å"}, "lowest_mixture_of_other_formulas": [{"formula": "Zr3Pt", "space_group": "I-42m", "share_of_atoms": 0.667, "formation_energy_eV_per_atom": -0.63, "structure_is_from": "our own calculations"}, {"formula": "ZrCo", "space_group": "Pm-3m", "share_of_atoms": 0.333, "formation_energy_eV_per_atom": -0.318, "structure_is_from": "the Materials Project"}], "energy_above_that_mixture_meV_per_atom": 32}, "structure": {"cell": {"a": 6.483, "c": 5.508}, "sites": [["Zr", "8m", 0.1556, 0.3227, 0], ["Co", "2a", 0, 0, 0.25], ["Pt", "2c", 0.5, 0.5, 0.25]], "relaxed_in": "r²SCAN", "before_relaxation": {"source": "a calculated one from the Alexandria database", "space_group": "P4/mcc", "cell": {"a": 6.527, "c": 5.491}, "sites": [["Zr", "8m", 0.1546, 0.3243, 0], ["Co", "2a", 0, 0, 0.25], ["Pt", "2c", 0.5, 0.5, 0.25]]}}, "notes_on_the_results": {"notes": ["The relaxed crystal is itself among the listed phases, one from Alexandria.", "The magnetic order is undecided, since the lowest states are too close to rank with confidence. DFT often gives a metal weak moments that the real one lacks, so this one's may not be real."]}, "run_times": {"relaxation_and_ground_state": ["The learned potential PET-OMat, first guess at the structure, which DFT may not use (12 atoms): 7 s on 4 vCPUs (AMD EPYC).", "r²SCAN single point, 6 runs (12 atoms): from 15 s (128 k-points, light settings) to 55 s (128 k-points, spin-polarised, light settings) on 4 vCPUs (Intel Xeon), summing to 3.5 min.", "r²SCAN single point, 8 runs (24 atoms, spin-polarised): from 23 s (64 k-points, light settings) to 1.8 min (192 k-points) on 16 vCPUs (Intel Xeon), summing to 7.2 min.", "r²SCAN relaxation, 2 runs (12 atoms, 160 k-points): 6 s (4 steps) and 11 s (2 steps) on 16 vCPUs (Intel Xeon).", "r²SCAN single point with band energies (24 atoms, 192 k-points, bands at 58 k-points, spin-polarised): 2.7 min on 16 vCPUs (Intel Xeon).", "r²SCAN single point with density of states (24 atoms, 54 k-points, 432-point k-mesh for the density of states, spin-polarised): 76 s on 16 vCPUs (Intel Xeon).", "r²SCAN+SOC single point with density of states (24 atoms, 54 k-points, 432-point k-mesh for the density of states): 4.1 min on 16 vCPUs (Intel Xeon).", "Together these used 4.4 vCPU-hours."]}}